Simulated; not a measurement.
{"formula": "YZnAsO", "space_group": "R-3m", "property": "refractive index and optical absorption", "method": {"name": "r²SCAN by independent particles, moved to HSE06's gap, without excitons, local fields, phonons or spin–orbit coupling", "program": "dft", "known_error": "In our tests on 54 crystals with direct gaps over 1.2 eV, it missed the refractive index measured below the gap by 3% on average, while Abbe numbers were about a quarter too high, and absorption near the edge was often only half the measured."}, "notes": ["The onsets share the error of HSE06's gap. In our tests on 150 semiconductors to which it gave 1 to 4 eV, HSE06 missed the measured gap by 0.3 eV on average, and was up to about 1 eV too narrow in ionic ones.", "The remaining notes are on the crystal's structure and ground state.", "The gap in r²SCAN is typically 20 to 30% too narrow, by our tests."], "caution": "Some of these results are doubtful; see the notes after them.", "values": {"refractive_index_at_long_wavelengths": 2.87, "electronic_permittivity": 8.22, "refractive_index_at_589_nm": 3.16, "refractive_index_at_589_nm_by_polarisation": {"across c": 3.14, "along c": 3.2}, "birefringence_at_long_wavelengths": 0.066, "birefringence_at_589_nm": 0.057, "abbe_number": null, "onset_of_direct_absorption_at_1_per_μm_eV": 2.59, "onset_above_band_gap_eV": 1.11, "onset_of_direct_absorption_at_10_per_μm_eV": 3.08, "direct_absorption_at_589_nm_per_μm": 0.2, "efficiency_of_an_ideal_solar_cell_0.5_μm_thick_by_direct_absorption_percent": 8.6}, "structure": {"cell": {"a": 3.949, "c": 30.893}, "sites": [["Y", "6c", 0, 0, 0.1219], ["Zn", "6c", 0, 0, 0.3047], ["As", "6c", 0, 0, 0.3894], ["O", "6c", 0, 0, 0.1939]], "relaxed_in": "r²SCAN", "starting_structure": "a calculated one from the Alexandria database"}, "ground_state": {"method": "r²SCAN", "program": "dft", "energy_above_hull_meV_per_atom": 10, "magnetic_order": "none"}, "notes_on_the_results": {"notes": ["Every transition is moved up by 0.36 eV, which makes the least direct gap 1.55 eV, as in HSE06. The band gap in HSE06 is 1.48 eV, and without phonons nothing is absorbed between the two.", "The transition across r²SCAN's least direct gap, at Γ, is forbidden or nearly so: its Kane energy 2|p|²/m is under 0.01 eV. The first transition at that point whose mean Kane energy is 1 eV or more lies 1.25 eV higher.", "Direct absorption that is under 1 per μm, but can still matter in a thick piece, begins at the least direct gap of 1.55 eV.", "Some polarisation reaches 1 per μm at 2.48 eV, and at 2.68 eV all of them do, a spread of 0.20 eV. By axis, it is first reached at 2.48 eV across c and 2.68 eV along c.", "Up to 9 eV, the mean ε₂, smoothed, has a peak of 16 at 4.5 eV.", "Light of 589 nm lies above the direct gap, so the index there is the real part of a complex one, which we haven't tested and which can change fast with the wavelength. The mean index rises by 0.2870 from 656 to 486 nm, for an Abbe number of 7.5, which doesn't count, since the crystal absorbs at or near those wavelengths.", "Sunlight (AM1.5G) offers 29.5 mA/cm² above the band gap of 1.48 eV, of which a film 500 nm thick on a mirror, with no reflection at its front, absorbs 8.1 by direct transitions. With only the radiative loss of a perfect absorber with that gap, a film's efficiency would be 8.6%.", "Spin–orbit coupling, which is left out, narrows the band gap by 0.10 eV, and may move the onsets by as much.", "The remaining notes are on the crystal's structure and ground state.", "The crystal lies 10 meV per atom above another structure of this formula, one from the Materials Project in space group P4/nmm."]}, "run_times": {"this_property": ["HSE06 single point with band energies (8 atoms, 98 k-points, bands at 2 k-points): 18 s on 16 vCPUs (AMD EPYC).", "r²SCAN single point with independent-particle optics, 2 runs (8 atoms, 121 k-points): 10 s (1 k-point for the optics, 22 empty bands) and 1.8 min (39 empty bands) on 4 vCPUs (AMD EPYC).", "Together these used 13 vCPU-minutes."]}}